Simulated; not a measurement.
{"formula": "Ni2RuPd", "space_group": "P4/mmm", "property": "relaxed structure and formation energy", "method": {"name": "r²SCAN", "program": "dft", "known_error": "On alloys and other crystals with few anions or none in our tests, it missed measured formation enthalpies by 0.05 eV per atom and volumes by 1.5% on average. Its competing phases and elements may have used any of our builds. Put on one zero, their energies agreed within 0.13 meV per atom in nine of ten, but about one magnetic run in fifty ended in another state."}, "notes": ["A learned potential took the relaxation's first steps, and DFT finished it. No distortion of lower symmetry was looked for, except any that an order of spins or orbitals brings, so the crystal may be unstable against one.", "The hull is built from a list of measured and predicted phases of these elements, in the same method. Most of those were relaxed by a learned potential and then loosely by DFT, which in a few left the potential's cell as it was.", "In our tests the cohesive energies of 22 transition metals missed by 0.4 eV per atom on average, and a compound carries its elements' errors in proportion.", "The states at the Fermi level are averaged over about 0.1 eV.", "Our list of phases has no other structure of this formula, so none was compared."], "structure": {"cell": {"a": 2.626, "c": 7.169}, "sites": [["Ni", "2g", 0, 0, 0.2395], ["Ru", "1c", 0.5, 0.5, 0], ["Pd", "1d", 0.5, 0.5, 0.5]], "relaxed_in": "r²SCAN", "before_relaxation": {"source": "a calculated one from the Alexandria database", "space_group": "P4/mmm", "cell": {"a": 2.656, "c": 7.278}, "sites": [["Ni", "2g", 0, 0, 0.2391], ["Ru", "1c", 0.5, 0.5, 0], ["Pd", "1d", 0.5, 0.5, 0.5]]}}, "values": {"formation_energy_eV_per_atom": 0.102, "energy_above_hull_meV_per_atom": 109, "cohesive_energy_eV_per_atom": 4.82, "band_gap_eV": 0.0, "states_at_fermi_level_per_eV_per_atom": 0.83, "unenhanced_sommerfeld_coefficient_mJ_per_K2_per_mol_of_atoms": 1.95, "density_g_per_cm3": 10.91, "volume_Å3_per_atom": 12.36, "magnetic_order": "none", "dimensions_of_bonding": 3, "is_polar": false, "nearest_neighbours_Å": {"Ni–Ru": 2.53, "Pd–Pd": 2.63}, "neighbours": {"Ni": "4 Ru at 2.53 Å, 4 Ni at 2.63 Å and 4 Pd at 2.63 Å [cuboctahedron]", "Ru": "8 Ni at 2.53 Å and 4 Ru at 2.63 Å [cuboctahedron]", "Pd": "4 Pd at 2.63 Å and 8 Ni at 2.63 Å [cuboctahedron]"}, "shortest_distances_of_other_pairs_Å": {"Ru–Pd": 3.58}, "lowest_mixture_of_other_formulas": [{"formula": "Ni", "share_of_atoms": 0.417}, {"formula": "NiPd3", "space_group": "P4/mmm", "share_of_atoms": 0.333, "formation_energy_eV_per_atom": -0.023, "structure_is_by_analogy": true}, {"formula": "Ru", "share_of_atoms": 0.25}], "energy_above_that_mixture_meV_per_atom": 109}, "notes_on_the_results": {"notes": ["The formation energy is relative to ferromagnetic fcc Ni, hcp Ru and fcc Pd (ferromagnetic in r²SCAN, unlike the real metal; the moments lower that metal by about 10 meV per Pd atom).", "No lower state came from starting with parallel or opposed spins."]}, "run_times": {"relaxation_and_ground_state": ["The learned potential PET-OMat, first guess at the structure, which DFT may not use (4 atoms): 9 s on 4 vCPUs (AMD EPYC).", "r²SCAN single point, 17 runs: from 3 s (4 atoms, 864 k-points, light settings) to 16 s (8 atoms, 432 k-points, spin-polarised, light settings) on 4 vCPUs, summing to 2.2 min.", "r²SCAN relaxation (4 atoms, 726 k-points, 6 steps): 11 s on 4 vCPUs (Intel Xeon).", "r²SCAN relaxation (4 atoms, 4,332 k-points, 5 steps): 12 s on 16 vCPUs (AMD EPYC).", "r²SCAN single point with band energies (4 atoms, 864 k-points, bands at 381 k-points): 6 s on 4 vCPUs (AMD EPYC).", "Together these used 14 vCPU-minutes."]}}